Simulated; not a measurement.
{"formula": "BaPdSi", "space_group": "P2_1/c", "property": "relaxed structure and formation energy", "method": {"name": "r²SCAN", "program": "dft", "known_error": "On alloys and other crystals with few anions or none in our tests, it missed measured formation enthalpies by 0.05 eV per atom and volumes by 1.5% on average. Its competing phases and elements may have used any of our builds. Put on one zero, their energies agreed within 0.13 meV per atom in nine of ten, but about one magnetic run in fifty ended in another state."}, "notes": ["The hull is built from a list of measured and predicted phases of these elements, in the same method. Most of those were relaxed by a learned potential and then loosely by DFT, which in a few left the potential's cell as it was.", "In our tests the cohesive energies of 22 transition metals missed by 0.4 eV per atom on average, and a compound carries its elements' errors in proportion.", "The states at the Fermi level are averaged over about 0.1 eV.", "The formation energy is relative to bcc Ba, fcc Pd (ferromagnetic in r²SCAN, unlike the real metal; the moments lower that metal by about 10 meV per Pd atom) and diamond Si."], "structure": {"cell": {"a": 6.679, "b": 6.698, "c": 7.91, "beta": 118.8}, "sites": [["Ba", "4e", 0.1862, 0.1348, 0.3809], ["Pd", "4e", 0.3995, 0.6076, 0.3235], ["Si", "4e", 0.3094, 0.6464, 0.5827]], "relaxed_in": "r²SCAN", "before_relaxation": {"source": "a guess, made by putting other elements into a known structure and scaling its cell", "space_group": "P2_1/c", "cell": {"a": 6.474, "b": 6.674, "c": 8.068, "beta": 121.72}, "sites": [["Ba", "4e", 0.2108, 0.1397, 0.4118], ["Pd", "4e", 0.379, 0.5994, 0.3229], ["Si", "4e", 0.2585, 0.6293, 0.5736]]}}, "values": {"formation_energy_eV_per_atom": -0.76, "energy_above_hull_meV_per_atom": 43, "cohesive_energy_eV_per_atom": 4.36, "band_gap_eV": 0.0, "states_at_fermi_level_per_eV_per_atom": 0.37, "unenhanced_sommerfeld_coefficient_mJ_per_K2_per_mol_of_atoms": 0.87, "density_g_per_cm3": 5.82, "volume_Å3_per_atom": 25.84, "magnetic_order": "none", "dimensions_of_bonding": 3, "is_polar": false, "nearest_neighbours_Å": {"Pd–Si": 2.37, "Ba–Pd": 3.14}, "neighbours": {"Ba": "4 Pd at 3.14 to 3.59 Å and 6 Si at 3.41 to 3.76 Å [1 more Si at 3.95 Å]", "Pd": "3 Si (1 at 2.37, 1 at 2.41 and 1 at 2.42 Å), 1 Pd at 2.84 Å and 4 Ba at 3.14 to 3.59 Å", "Si": "3 Pd (1 at 2.37, 1 at 2.41 and 1 at 2.42 Å) and 6 Ba at 3.41 to 3.76 Å [1 more Ba at 3.95 Å]"}, "shortest_distances_of_other_pairs_Å": {"Si–Si": 3.9}, "lowest_mixture_of_other_formulas": [{"formula": "BaPd2Si2", "space_group": "C2/c", "share_of_atoms": 0.556, "formation_energy_eV_per_atom": -0.771, "structure_is_by_analogy": true}, {"formula": "Ba2PdSi", "space_group": "R3m", "share_of_atoms": 0.444, "formation_energy_eV_per_atom": -0.602, "structure_is_from": "Alexandria"}], "energy_above_that_mixture_meV_per_atom": -64}, "notes_on_the_results": {"notes": ["DFT reaches this structure both by itself and after a learned potential has taken the relaxation's first steps. No distortion of lower symmetry was looked for, except any that an order of spins or orbitals brings, so the crystal may be unstable against one.", "The crystal lies 43 meV per atom above another structure of this formula, one from the Materials Project in space group P2_13. That structure has a formation energy of −0.803 eV per atom and 25.1 Å³ per atom, and is listed with 12 atoms in its primitive cell. On its own mesh of k-points, that structure's gap is zero in r²SCAN. The Materials Project or the COD lists a sample in that space group.", "The relaxed crystal is itself among the listed phases, one built by analogy with a form of CaPdSi.", "No lower state came from starting with parallel spins."]}, "run_times": {"relaxation_and_ground_state": ["The learned potential PET-MAD, first guess at the structure, which DFT may not use (12 atoms): 10 s on 4 vCPUs (AMD EPYC).", "r²SCAN single point, 3 runs (12 atoms): from 14 s to 16 s (both of those: 36 k-points, spin-polarised) on 4 vCPUs (Intel Xeon), summing to 45 s.", "r²SCAN single point, 3 runs (12 atoms): from 8 s (120 k-points, spin-polarised, light settings) to 12 s (300 k-points) on 16 vCPUs, summing to 29 s.", "r²SCAN relaxation, 3 runs (12 atoms): from 7 s (48 k-points, 3 steps) to 15 s (120 k-points, 6 steps) on 16 vCPUs (AMD EPYC), summing to 31 s.", "r²SCAN single point with band energies (12 atoms, 150 k-points, bands at 243 k-points): 16 s on 16 vCPUs (AMD EPYC).", "Together these used 24 vCPU-minutes."]}}